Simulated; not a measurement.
{"formula": "C11H15N3O2", "space_group": "C2/c", "property": "electric field gradients and quadrupole couplings", "method": {"name": "r²SCAN+rVV10", "program": "dft", "known_error": "In our tests on 74 crystals, 83 quadrupole couplings of various elements lay typically 10% from the measured ones, and within 25% four times in five, though small ones can be far off."}, "notes": ["The gradients are for atoms at rest. Vzz is the tensor's principal value of largest size. A coupling is the size of eQVzz/h, for the isotope's tabulated quadrupole moment Q (Stone, IAEA, INDC(NDS)-0833, 2021). A site's number counts its element's sites in the structure's order.", "Our tests had no ²H, and no ¹⁴N in a molecule. Where water or a CH₃, NH₃ or NH₄ group turns, a measured coupling is an average, and can be far smaller.", "The remaining notes are on the crystal's structure and ground state.", "In a crystal of molecules, the gap in r²SCAN+rVV10 was typically 35 to 45% narrower than by G₀W₀ in our tests."], "values": {"sites": {"C1": {"Vzz_1e21_V_per_m2": 4.19, "asymmetry": 0.17}, "C2": {"Vzz_1e21_V_per_m2": -0.85, "asymmetry": 0.7}, "C3": {"Vzz_1e21_V_per_m2": 2.4, "asymmetry": 0.55}, "C4": {"Vzz_1e21_V_per_m2": 4.43, "asymmetry": 0.12}, "C5": {"Vzz_1e21_V_per_m2": 3.18, "asymmetry": 0.11}, "C6": {"Vzz_1e21_V_per_m2": 3.52, "asymmetry": 0.04}, "H1": {"Vzz_1e21_V_per_m2": 2.77, "asymmetry": 0.05, "isotope": "2H", "quadrupole_coupling_size_MHz": 0.191, "highest_NQR_line_MHz": 0.146}, "H2": {"Vzz_1e21_V_per_m2": 2.76, "asymmetry": 0.08, "isotope": "2H", "quadrupole_coupling_size_MHz": 0.191, "highest_NQR_line_MHz": 0.147}, "H3": {"Vzz_1e21_V_per_m2": 2.46, "asymmetry": 0.07, "isotope": "2H", "quadrupole_coupling_size_MHz": 0.17, "highest_NQR_line_MHz": 0.131}, "H4": {"Vzz_1e21_V_per_m2": 2.68, "asymmetry": 0.07, "isotope": "2H", "quadrupole_coupling_size_MHz": 0.185, "highest_NQR_line_MHz": 0.142}, "H5": {"Vzz_1e21_V_per_m2": 2.77, "asymmetry": 0.08, "isotope": "2H", "quadrupole_coupling_size_MHz": 0.192, "highest_NQR_line_MHz": 0.148}, "H6": {"Vzz_1e21_V_per_m2": 2.71, "asymmetry": 0.09, "isotope": "2H", "quadrupole_coupling_size_MHz": 0.187, "highest_NQR_line_MHz": 0.145}, "H7": {"Vzz_1e21_V_per_m2": 2.63, "asymmetry": 0.09, "isotope": "2H", "quadrupole_coupling_size_MHz": 0.182, "highest_NQR_line_MHz": 0.14}, "H8": {"Vzz_1e21_V_per_m2": 2.68, "asymmetry": 0.09, "isotope": "2H", "quadrupole_coupling_size_MHz": 0.185, "highest_NQR_line_MHz": 0.143}, "O": {"Vzz_1e21_V_per_m2": -16.8, "asymmetry": 0.15, "isotope": "17O", "quadrupole_coupling_size_MHz": 10.4, "highest_NQR_line_MHz": 3.1}, "N1": {"Vzz_1e21_V_per_m2": -7.66, "asymmetry": 0.54, "Vzz_axis": "along b", "isotope": "14N", "quadrupole_coupling_size_MHz": 3.79, "highest_NQR_line_MHz": 3.35}, "N2": {"Vzz_1e21_V_per_m2": -8.76, "asymmetry": 0.03, "Vzz_axis": "at 84° to its shortest bond (to C)", "isotope": "14N", "quadrupole_coupling_size_MHz": 4.33, "highest_NQR_line_MHz": 3.28}}}, "structure": {"cell": {"a": 18.085, "b": 8.108, "c": 7.123, "beta": 94.2}, "sites": [["C", "4e", 0, 0.0485, 0.25], ["C", "8f", 0.0632, 0.1306, 0.2008], ["C", "8f", 0.063, 0.307, 0.2288], ["C", "8f", 0.1172, 0.0342, 0.1089], ["C", "8f", 0.1201, 0.4229, 0.7301], ["C", "8f", 0.199, 0.3319, 0.2821], ["H", "4e", 0, 0.9141, 0.25], ["H", "8f", 0.072, 0.3859, 0.6387], ["H", "8f", 0.1082, 0.1006, 0.6226], ["H", "8f", 0.1153, 0.3709, 0.8705], ["H", "8f", 0.1707, 0.3751, 0.676], ["H", "8f", 0.1949, 0.2101, 0.345], ["H", "8f", 0.2273, 0.4153, 0.3843], ["H", "8f", 0.2315, 0.3233, 0.1594], ["O", "8f", 0.1662, 0.0854, 0.0144], ["N", "4e", 0, 0.3883, 0.25], ["N", "8f", 0.1253, 0.3982, 0.2337]], "relaxed_in": "r²SCAN+rVV10", "starting_structure": "a measured one from the Crystallography Open Database"}, "ground_state": {"method": "r²SCAN+rVV10", "program": "dft", "energy_above_hull_meV_per_atom": 205, "magnetic_order": "none"}, "notes_on_the_results": {"notes": ["By Löwdin's projections, N1's p orbital along the axis of Vzz holds 1.58 electrons, and the two across it 1.21 each on average; N2's p orbital along the axis of Vzz holds 1.56 electrons, and the two across it 1.17 each on average. These counts move charge from anions to cations, so they compare only between sites with like neighbours, and to about 0.03 electron. In our tests such counts followed large changes of a gradient, but not always those of about 10%.", "The remaining notes are on the crystal's structure and ground state.", "Its volume ends 7% smaller than in the measured structure from which it began. The calculation leaves out thermal and zero-point expansion."]}, "run_times": {"this_property": ["r²SCAN+rVV10 single point with electric field gradients (62 atoms, 72 k-points): 14 s on 16 vCPUs (Intel Xeon).", "r²SCAN+rVV10 single point (62 atoms, 72 k-points): 15 s on 16 vCPUs (AMD EPYC).", "Together these used 7.7 vCPU-minutes."]}}